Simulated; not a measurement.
{"formula": "Y2Cu2Al3", "space_group": "C2/m", "property": "optical response and colour of a metal", "method": {"name": "r²SCAN", "program": "dft", "known_error": "In our tests on 21 metals, its reflectance near 633 nm missed the measured one by 4 percentage points in the median, but by 19 to 28 in copper, TiN and AuAl₂, and in an earlier test by 38 in VN."}, "notes": ["The spectrum is that of independent particles, without local fields or spin–orbit coupling. The free electrons' damping isn't calculated, but taken as 0.1 eV. The transitions between bands are smeared by 0.1 eV, and their lifetimes, which would smooth peaks and dips, are left out.", "A reflectance is a flat surface's at normal incidence, and the colour is that of its mirror reflection in daylight. They and ε are means over polarisations. The film is free-standing and has that mean ε, and the sunlight is AM1.5G. The sphere is far smaller than the wavelength, and a value for a range is a mean over photon energy.", "r²SCAN puts the filled d bands of Cu too high, so any transitions from them begin too low, in a true metal by some tenths of an eV.", "The lowest plasmon is taken as the first energy at which ε₁ rises through zero with an ε₂ under 2, or under 5 if that zero is sharp. The strongest peak of energy loss can lie far higher. Over 8 eV ε₁ often grazes zero, so the plasmon can be many eV wide, and another zero could have counted. Its energy hasn't been tested against measurement."], "values": {"unscreened_plasma_energy_of_free_electrons_eV": 3.68, "least_unscreened_plasma_energy_over_polarisations_eV": 2.94, "polarisation_of_plasmon_and_onset": "in the direction in which the crystal conducts best", "lowest_plasmon_eV": 13.97, "interband_onset_eV": null, "reflectance_percent": {"450 nm": 52, "550 nm": 55, "633 nm": 56, "650 nm": 56}, "permittivity_at_633_nm": {"ε1": -3.5, "ε2": 21}, "interband_ε2": {"0.5 eV": 51, "0.75 eV": 48, "1 eV": 40, "1.25 eV": 38, "1.5 eV": 26, "2 eV": 20, "3 eV": 11, "5 eV": 8.1}, "plasmonic_quality_−ε1/ε2_at_633_nm": 0.17, "colour_CIELAB": {"L*": 79, "a*": 1, "b*": 3, "C*": 3}, "sunlight_absorbed_by_an_opaque_piece_percent": 40, "daylight_through_a_10_nm_film_percent": 25, "width_of_hyperbolic_range_eV": 0.0, "absorption_of_a_small_sphere_in_water_um2_per_um3": {"400 to 700 nm": 17, "700 to 1350 nm": 5.2}, "mean_interband_ε2_from_800_to_2500_nm": 40}, "structure": {"cell": {"a": 10.364, "b": 4.105, "c": 6.873, "beta": 117.02}, "sites": [["Y", "4i", 0.3574, 0, 0.219], ["Cu", "4i", 0.3593, 0, 0.7797], ["Al", "2a", 0, 0, 0], ["Al", "4i", 0.1286, 0, 0.437]], "relaxed_in": "r²SCAN", "starting_structure": "a calculated one from the Alexandria database"}, "ground_state": {"method": "r²SCAN", "program": "dft", "energy_above_hull_meV_per_atom": 39, "magnetic_order": "none"}, "notes_on_the_results": {"notes": ["The free electrons' plasma energy is 3.68 eV (4.0 at 4° from a, 4.0 along b and 2.9 nearly perpendicular to the ab plane). The plasmon is given for light polarised in the direction in which the crystal conducts best. With the transitions between bands, the lowest plasmon lies at 13.97 eV, where that polarisation's ε₁ rises through zero and ε₂, with the free electrons' part, is 0.37.", "For light polarised in the direction in which the crystal conducts best, the ε₂ of the transitions between bands is already over 1 at 0.3 eV, the lowest energy that is looked at, so no onset is given. A clear window, in which it stays under 1 just above the plasmon, is looked for only where the plasmon lies under 5 eV.", "At 633 nm, by axis, ε is −7.3 + 30i at 46° from c, −2.8 + 17i along b and −0.49 + 15i at 19° from a. Depending on the polarisation, the reflectance runs from 49 to 65%, a contrast of 15 points by the unrounded values.", "The absorption of a small sphere of it in water has no strong, clear peak between 0.5 and 5 eV, but rises to 67 μm² per μm³ by 5 eV. The sphere's plasmon needs ε₁ near −3.5 and a small ε₂.", "From 2.10 eV to 3.66 eV, ε₁ is negative for one polarisation and positive for another, and that is the widest of several such stretches. But to count as hyperbolic it has to be larger in size than ε₂ in both, and no such range is 0.05 eV wide. Within that stretch it comes nearest at 3.32 eV, where ε is −5.3 + 8.2i at 57° from c and 2.2 + 11i along b."]}, "run_times": {"this_property": ["r²SCAN single point with independent-particle optics (7 atoms, 480 k-points, 240-point k-mesh for the optics, 85 bands, k·p interpolation between the k-points): 76 s on 4 vCPUs (AMD EPYC)."]}}